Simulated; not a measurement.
{"formula": "CuZn2", "space_group": "Cmcm", "property": "orbital make-up of the electronic states", "method": {"name": "r²SCAN, with Löwdin's projections of the states", "program": "our DFT code", "known_error": "In our tests on 61 crystals, our DFT code and VASP agreed within 0.05 eV on a centre and 1 point on a share nine times in ten, but another choice of orbitals often changes a share by 10 to 60% of itself, and typically moves a centre by 0.1 eV, or by 0.3 for an early metal's d and 0.7 for a metal's p."}, "notes": ["Our DFT code projects the states on free atoms' orbitals, made orthogonal by Löwdin's method, and our own script averages over energy, so counts and shares are approximate.", "A shell's centre is the mean energy of the middle 80% of its filled states, over all its element's atoms, and its marks are the means around their 10% and 90% points. Its count includes its share of the bonds, so a formally empty shell has one too.", "In our tests against measurement (in arXiv:1505.05245 and arXiv:2007.11150), r²SCAN put the d states of Zn and Cd 1.6 to 3.2 eV too high.", "Energies are from the Fermi level, and states are counted down to −12 eV, or −17 for Zn 3d. A shell may have gaps between its marks, so its centre is a mean and needn't be a level. Weight in a distant band can pull a mark far out, and the centre too.", "Densities of states are of both spins, and are converged to about 5%, except beside narrow peaks and in dips. Those at the Fermi level are averaged over about 0.1 eV, so beside a steep edge they take in its tail."], "caution": "Some of these results are doubtful; see the notes after them.", "values": {"filled_shells": {"Cu 3d": {"electrons_per_atom": 9.8, "centre_eV": -3.35, "lower_mark_eV": -4.5, "upper_mark_eV": -2.4}, "Zn 3d": {"electrons_per_atom": 10.0, "centre_eV": -7.85, "lower_mark_eV": -8.5, "upper_mark_eV": -7.3}}, "states_at_the_fermi_level_per_eV_per_atom": 0.24, "mean_states_per_eV_per_atom_in_ranges_from_the_fermi_level": {"−1.5 to 0 eV": 0.28, "−0.3 to 0 eV": 0.26, "0 to 0.3 eV": 0.23, "0 to 1.5 eV": 0.19}, "shares_at_the_fermi_level_percent": {"Cu 3d": 11, "Zn 3d": 2, "the rest": 88}, "states_at_the_fermi_level_per_eV_per_atom_of_its_element": {"Cu 3d": 0.078, "Zn 3d": 0.006}}, "structure": {"cell": {"a": 2.656, "b": 13.875, "c": 4.232}, "sites": [["Cu", "4c", 0, 0.0562, 0.25], ["Zn", "4c", 0, 0.3981, 0.25], ["Zn", "4c", 0, 0.7176, 0.25]], "relaxed_in": "r²SCAN", "starting_structure": "a calculated one from the Open Quantum Materials Database"}, "ground_state": {"method": "r²SCAN", "program": "our DFT code", "energy_above_hull_meV_per_atom": 34, "magnetic_order": "none"}, "notes_on_the_results": {"notes": ["Within 1.5 eV of the Fermi level the density of states, per eV and atom and averaged over about 0.1 eV, is highest (0.33) at −0.80 eV. Within 1.5 eV of the Fermi level it is lowest (0.12) at the upper end of that range.", "The rest of the states lies in shells that aren't named, such as most elements' outer s, or in no orbital, as between the atoms. At the Fermi level it is so large that the named shells are a poor description. Most metals' empty p shells aren't projected on, so their neighbours' counts and shares take in part of that weight.", "The remaining notes are on the crystal's structure and ground state.", "Another structure of this formula, one from Alexandria in space group Pnma, lies 10 meV per atom below the crystal."]}, "run_times": {"this_property": ["Our DFT code, r²SCAN single point with density of states (6 atoms, 1,764 k-points, 10,000-point k-mesh for the density of states): 44 s on 16 vCPUs (Intel Xeon)."]}}